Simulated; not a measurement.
{"formula": "La3Mo2O10", "space_group": "P1", "property": "effective masses", "method": {"name": "r²SCAN+U without spin–orbit coupling or phonons, as the bare bands' conductivity masses, averaged over each edge's carriers at 300 K", "program": "The DFT code and BoltzTraP2 26.3.1"}, "notes": ["A carrier's mass is the harmonic mean over directions.", "The distance to the next band is the least at one k-point, among the states within 0.1 eV of the edge.", "A density-of-states mass is that of one band with both spins which would hold as many carriers.", "The moments are held in their order, which a real crystal may have lost at 300 K. Another order, even of nearly the same energy, can halve or double a heavy mass.", "Values are capped at 50 mₑ. A heavier mass is only rough, and the interpolation's noise can make it far too light.", "These masses can depend strongly on the U, and with the same U two codes differed by a quarter in one of our tests. Real carriers in such a crystal may hop as small polarons, which are left out.", "Coordinates of k are in the reciprocal axes of the conventional cell.", "The remaining notes are on the crystal's structure and ground state.", "The gap in r²SCAN+U may be too narrow, but a U on Mo or W can also open a gap in a crystal that is really a metal.", "r²SCAN+U can choose the wrong magnetic order, or give one to a crystal that really has none.", "A U can give moments to a compound with one d electron that really has none, as it does the metal SrVO₃, and VO₂, whose ions really pair."], "caution": "Some of these results are doubtful; see the notes after them.", "structure": {"cell": {"a": 5.535, "b": 6.474, "c": 7.045, "alpha": 83.44, "beta": 67.57, "gamma": 67.5}, "sites": [["La", "1a", 0, 0, 0], ["La", "1a", 0.2412, 0.4241, 0.2128], ["La", "1a", 0.6198, 0.216, 0.5926], ["Mo", "1a", 0.4391, 0.853, 0.3791], ["Mo", "1a", 0.8017, 0.5679, 0.8273], ["O", "1a", 0.1057, 0.378, 0.8891], ["O", "1a", 0.1176, 0.0571, 0.3198], ["O", "1a", 0.3618, 0.951, 0.6388], ["O", "1a", 0.3874, 0.5741, 0.4345], ["O", "1a", 0.4368, 0.7031, 0.0108], ["O", "1a", 0.5785, 0.1291, 0.2955], ["O", "1a", 0.666, 0.2957, 0.9007], ["O", "1a", 0.8085, 0.7143, 0.1947], ["O", "1a", 0.8523, 0.498, 0.5741], ["O", "1a", 0.8558, 0.8282, 0.7761]], "relaxed_in": "r²SCAN+U (U = 2.7 eV on Mo)", "starting_structure": "a calculated one from the Alexandria database"}, "values": {"electron_mass_mₑ": 6.3, "electron_masses_by_direction_mₑ": {"at 19° from the normal to the bc plane": 4.8, "at 25° from c": 6.8, "at 25° from b": 8.2}, "electron_density_of_states_mass_mₑ": 4.6, "effective_density_of_conduction_states_at_300_K_per_cm3": 2.5e+20, "conduction_bottom_at": "near k = (0.03, −0.33, 0.51)", "distance_to_the_next_conduction_band_of_its_spin_eV": 0.02, "distance_to_the_conduction_bottom_of_the_other_spin_eV": 0.04, "hole_mass_mₑ": 11, "hole_masses_by_direction_mₑ": {"at 25° from the normal to the ac plane": 4.1, "at 45° from a": 44, "at 20° from c": "over 50"}, "hole_density_of_states_mass_mₑ": 8.9, "effective_density_of_valence_states_at_300_K_per_cm3": 6.7e+20, "valence_top_at": "near k = (0.34, 0.35, 0.24)", "distance_to_the_next_valence_band_of_its_spin_eV": 1.81, "distance_to_the_valence_top_of_the_other_spin_eV": 1.89}, "ground_state": {"method": "r²SCAN+U", "program": "dft", "energy_above_hull_meV_per_atom": 47, "magnetic_order": "ferromagnetic", "kind_of_order_is_decided_in_this_method": false}, "notes_on_the_results": {"notes": ["Holes, whose edge lies at a point near k = (0.34, 0.35, 0.24): 4.13 mₑ at 25° from the normal to the ac plane, 43.8 at 45° from a and 64 at 20° from c, with a harmonic mean of 10.7. Their density-of-states mass, that of one band with both spins which would hold as many carriers as all their valleys do, is 8.92 mₑ. At the edge's own wavevector, the next band of its spin lies 2.06 eV lower. Among the states within 0.1 eV of the edge, that vertical distance falls to about 1.81 eV. The other spin's edge lies about 1.89 eV lower.", "HSE06 puts the conduction bottom at zone-boundary point k = (0.5, 0, 0), so the electrons' masses may differ from these.", "The remaining notes are on the crystal's structure and ground state.", "Learned potentials relaxed some other structures of this formula and put them higher, and DFT didn't calculate them, so one may still be lower.", "The magnetic order is undecided, since the lowest states are too close to rank with confidence.", "The gap depends on the order: in r²SCAN+U and on the same k-points, another state, with opposed spins and no net moment, has a gap that is 0.07 eV wider."], "on_the_method": {"known_error": "We have no test on magnets or on bands as narrow as its electrons' and holes', whose masses depend strongly on the functional and the U, and whose real carriers often hop as small polarons."}}, "run_times": {"this_property": ["r²SCAN+U single point with band energies, 6 runs (15 atoms, 192 k-points, spin-polarised): from 54 s (bands at 2 k-points) to 2.0 min (bands at 320 k-points) on 16 vCPUs (AMD EPYC), summing to 9.2 min.", "BoltzTraP2, band interpolation and Boltzmann transport (15 atoms, 6 bands, 403 irreducible k-points): 10 s on 4 vCPUs (AMD EPYC).", "Together these used 2.5 vCPU-hours."]}}